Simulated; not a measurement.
{"formula": "NbFeP", "space_group": "Pnma", "property": "surface energy and work function", "of": {"face": "(1 0 0)", "terminations": ["Fe, with P at 0.49 Å beneath it as cut", "Nb, with Nb at 0.25 Å beneath it as cut"]}, "method": {"name": "r²SCAN on a slab", "program": "dft", "known_error": "In our r²SCAN tests, work functions were 0.2 eV too low on average and up to 0.7 (37 faces of 16 crystals), and five elements' mean surface energies within 21% of measurement; compounds' are untested."}, "notes": ["The slab has no spin, so any moment that Fe would take up at the face is left out.", "The surface stress is rough: in our test on one face of a metal, it went from 0.8 to 1.9 N/m with the mesh and the thickness.", "The cut breaks 24.3 Nb–Fe (2.72 to 2.85 Å), 20.3 Nb–P (2.58 to 2.59 Å), 8.1 Fe–Fe (2.63 Å), 8.1 Fe–P (2.24 Å) and 8.1 Nb–Nb (3.22 Å) bonds per nm², for the two new faces together.", "The slab's two sides differ, so its energy and stress are their means, and any pair of numbers is in the order of the terminations.", "The slab is bare and stoichiometric. A learned potential (PET-OMat) chose its cut and starting positions, from which r²SCAN relaxed it, with its middle held. A reconstruction may have been missed, and no other thickness was tried."], "values": {"mean_surface_energy_J_per_m2": 2.95, "work_function_eV": [4.62, 3.9], "mean_tensile_surface_stress_averaged_over_directions_N_per_m": 2.5, "outer_atoms_move_out_from_slab_middle_A": [{"Fe": -0.3}, {"Nb": -0.2}]}, "structure": {"cell": {"a": 6.12, "b": 3.577, "c": 6.892}, "sites": [["Nb", "4c", 0.0201, 0.25, 0.1774], ["Fe", "4c", 0.1407, 0.25, 0.5628], ["P", "4c", 0.2792, 0.25, 0.8828]], "relaxed_in": "r²SCAN", "starting_structure": "a calculated one from the Materials Project", "slab": {"atoms": 24, "thickness_A": 12.2, "surface_cell": {"a": 3.58, "b": 6.89, "gamma": 90.0}}}, "ground_state": {"method": "r²SCAN", "program": "dft", "energy_above_hull_meV_per_atom": 0, "magnetic_order": "none"}, "notes_on_the_results": {"notes": ["Another cut of this face gives 3.09 J/m², as the mean of its two sides."]}, "run_times": {"this_property": ["The learned potential PET-OMat, first guess at the structure, which DFT may not use (12 atoms): 10 s on 4 vCPUs (AMD EPYC).", "The learned potential PET-OMat, screening and relaxations of candidate slabs, 3 runs (at most 112 atoms): from 47 s (1 face) to 4.5 min (13 faces) on 16 vCPUs (AMD EPYC), summing to 6.2 min.", "r²SCAN relaxation in a fixed cell (60 atoms, 24 k-points, cell with vacuum, 5 steps): 5 s on one H100 GPU.", "r²SCAN single point (60 atoms, 48 k-points, cell with vacuum): 5 s on one H100 GPU.", "r²SCAN single point (12 atoms, 1,344 k-points): 2.4 min on 4 vCPUs (Intel Xeon Platinum 8375C).", "r²SCAN relaxation in a fixed cell, 3 runs (cell with vacuum): from 21 s (24 atoms, 66 k-points, 5 steps) to 1.9 min (48 atoms, 33 k-points, 8 steps) on 16 vCPUs (AMD EPYC), summing to 2.9 min.", "r²SCAN single point, 6 runs: from 17 s (12 atoms, 1,440 k-points) to 88 s (48 atoms, 64 k-points, cell with vacuum) on 16 vCPUs (AMD EPYC), summing to 3.6 min.", "Together these used 3.5 vCPU-hours and 9 s of an H100.", "These runs were for 4 cuts of its faces together."]}}